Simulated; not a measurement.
{"formula": "C7H6K3N3O4PbS3", "space_group": "P2_1/m", "property": "Bader charges", "method": {"name": "r²SCAN+rVV10, with Bader's analysis of the density", "program": "our DFT code", "known_error": "In our tests on over 100 crystals, our DFT code's and VASP's mean charges of an element differed by 0.01 e in the median, and by about 0.3 e at most, in perchlorates, where our DFT code's match a calculation with all the electrons."}, "notes": ["Sites are numbered by element in the order of the structure's list, and are given only where an element's atoms differ by 0.05 e or more.", "A Bader charge is not an oxidation state: in a salt it's usually smaller, and in an alloy it also counts how the atoms share the space.", "Our own script averages the atoms' charges, and gives any maximum of the density on a bond between two like atoms of a non-metal or metalloid to those atoms.", "The values leave out spin–orbit coupling.", "The remaining notes are on the crystal's structure and ground state.", "The gap in r²SCAN+rVV10 is typically 20 to 30% too narrow, by our tests.", "With spin–orbit coupling a gap in r²SCAN+rVV10 is usually too narrow, so it needn't be nearer the real one than the gap without."], "caution": "The crystal's structure or ground state is in some doubt; see the notes after the results.", "values": {"mean_charges_e": {"K": 0.88, "Pb": 1.38, "C": 0.68, "O": -1.29, "N": -1.43, "H": 0.06, "S": 0.11}, "charges_of_unlike_sites_e": {"C1": 0.44, "C2": 0.54, "C3": 1.67, "C4": -0.05, "S1": 0.22, "S2": 0.06}, "mean_basin_volumes_Å3": {"K": 20.4, "Pb": 23.5, "C": 9.3, "O": 16.2, "N": 21.3, "H": 7.0, "S": 31.1}}, "structure": {"cell": {"a": 6.183, "b": 18.897, "c": 7.53, "beta": 106.69}, "sites": [["K", "2e", 0.2671, 0.25, 0.0715], ["K", "4f", 0.3692, 0.0925, 0.3952], ["Pb", "2e", 0.9353, 0.25, 0.4477], ["C", "2e", 0.4892, 0.25, 0.6196], ["C", "4f", 0.0533, 0.5784, 0.3389], ["C", "4f", 0.2074, 0.6362, 0.8236], ["C", "4f", 0.2419, 0.5691, 0.9342], ["O", "4f", 0.0117, 0.6648, 0.7777], ["O", "4f", 0.3672, 0.6622, 0.7724], ["N", "2e", 0.3583, 0.25, 0.4692], ["N", "4f", 0.2157, 0.5438, 0.3988], ["H", "4f", 0.1011, 0.5588, 0.99], ["H", "4f", 0.2571, 0.5254, 0.8431], ["H", "4f", 0.3989, 0.5721, 0.0465], ["S", "2e", 0.6656, 0.25, 0.824], ["S", "4f", 0.1757, 0.1256, 0.744]], "relaxed_in": "r²SCAN+rVV10", "starting_structure": "a measured one from the Crystallography Open Database"}, "ground_state": {"method": "r²SCAN+rVV10", "program": "our DFT code", "energy_above_hull_meV_per_atom": 142, "magnetic_order": "none"}, "notes_on_the_results": {"notes": ["The remaining notes are on the crystal's structure and ground state.", "The ground state's band edges weren't searched for again with spin–orbit coupling, so its gap with that may be too wide."]}, "run_times": {"this_property": ["Our DFT code, r²SCAN+rVV10 single point with Bader charges (54 atoms, 60 k-points): 46 s on 16 vCPUs (AMD EPYC)."]}}